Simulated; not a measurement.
{"formula": "FeInIrO6", "space_group": "P-31c", "property": "magnetic ground state among collinear orders", "method": {"name": "r²SCAN+U (U = 2.5 eV on Fe)", "program": "dft", "known_error": "On oxides and halides with a U in our tests, it told rightly whether a magnet has a net moment or is an antiferromagnet in 158 of 184, missed measured ordered moments by 0.3 μB on average, and gave an order to 10 of 11 that really have none. Its competing phases and elements may have used one too. Put on one zero, their energies agreed within 0.13 meV per atom in nine of ten, but about one magnetic run in fifty ended in another state."}, "notes": ["The moments are spins alone, and a site's is that within a sphere whose radius is about 0.4 of its atom's shortest bond. That holds only a third to three quarters of a 4d or 5d ion's spin.", "The values with spin–orbit coupling rest on a further run, with no atom moved and the spins started along c. All the others leave it out.", "The ground state's band edges weren't searched for again with spin–orbit coupling, so its gap with that may be too wide. The ground state's two gaps alone don't show whether spin–orbit coupling has inverted the bands.", "The magnetic orders were compared without spin–orbit coupling, which is strong on Ir, and can change which is lowest."], "caution": "Some of these results are doubtful; see the notes after them.", "values": {"magnetic_order": "antiferromagnetic", "kind_of_order_is_decided_in_this_method": false, "net_moment_μB_per_formula_unit": 0.0, "site_moments_μB": {"Fe": [4.02, -4.02], "Ir": [0.98, -0.98], "O": [0.2, -0.2, 0.09, -0.09]}, "with_spin_orbit": {"sizes_of_spin_moments_μB": {"Fe": 4.01, "Ir": 0.9, "O": {"from": 0.07, "to": 0.19}}}, "without_it_on_the_same_k_points": {"sizes_of_spin_moments_μB": {"Fe": 4.02, "Ir": 0.98, "O": {"from": 0.08, "to": 0.2}}}, "list_of_orders": [{"order": "the ground state's order (spins opposed in 2/3 of the Fe–Ir pairs at 3.70 Å and 2/3 of the Ir–Ir pairs at 5.26 Å)", "energy_meV_per_magnetic_atom": -112}, {"order": "spins opposed in half of the Fe–Ir pairs at 3.70 Å and 2/3 of the Ir–Ir pairs at 5.26 Å", "energy_meV_per_magnetic_atom": -98}, {"order": "spins opposed in half of the Fe–Ir pairs at 3.70 Å and 1/3 of the Ir–Ir pairs at 5.26 Å", "energy_meV_per_magnetic_atom": -95}, {"order": "Fe opposed to Ir (spins opposed in all of the Fe–Ir pairs at 3.70 Å and none of the Ir–Ir pairs at 5.26 Å)", "energy_meV_per_magnetic_atom": -90}, {"order": "parallel spins", "energy_meV_per_magnetic_atom": 0}]}, "structure": {"cell": {"a": 5.203, "c": 8.589}, "sites": [["Fe", "2b", 0, 0, 0], ["In", "2c", "1/3", "2/3", 0.25], ["Ir", "2d", "2/3", "1/3", 0.25], ["O", "12i", 0.0318, 0.3521, 0.6244]], "relaxed_in": "r²SCAN+U (U = 2.5 eV on Fe)", "starting_structure": "a calculated one from the Alexandria database"}, "ground_state": {"method": "r²SCAN+U", "program": "dft", "energy_above_hull_meV_per_atom": 145}, "notes_on_the_results": {"notes": ["By their coarse meshes of k-points, the list's energies can be several meV off.", "The magnetic order is undecided, since the states that were compared may fill their orbitals differently. The values are for the one that ends lowest. Spins are opposed in 2/3 of the Fe–Ir pairs at 3.69 Å and in none of the Fe–Fe pairs at 4.29 Å. The spins form alternating (110) layers, 2.6 Å apart.", "This is the lowest state found from 14 collinear starts. The list's distances and energies, per Fe or Ir atom, are from rougher runs with fewer k-points, on the structure relaxed from parallel spins. With the two compared states relaxed and with the full k-points, this state lies 119 meV per Fe or Ir atom below parallel spins. The list leaves out further states, from −87 up. In the list, the states at −90 and 0 are metals.", "The starting structure's symmetry leaves electrons in a partly filled degenerate level, which this order's lower symmetry splits. Parallel spins weren't found with it split alike, so the difference between the two isn't a coupling of spins alone.", "In its magnetic order, a distortion strains the crystal by up to 0.3% and shifts atoms by up to 0.02 Å, which is averaged out in the structure that is given.", "The electrons with a U may settle in several states, and this is the lowest that a search found in this cell.", "The crystal has moments on Ir, which has no U, and in our tests on such compounds so narrow a gap in r²SCAN+U was typically a seventh of HSE06's."]}}